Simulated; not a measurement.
{"formula": "YAl3(BO3)4", "space_group": "R32", "property": "refractive index and optical absorption", "method": {"name": "r²SCAN by independent particles, moved to HSE06's gap, without excitons, local fields, phonons or spin–orbit coupling", "program": "dft", "known_error": "In our tests on 54 crystals with direct gaps over 1.2 eV, it missed the refractive index measured below the gap by 3% on average, while Abbe numbers were about a quarter too high, and absorption near the edge was often only half the measured."}, "notes": ["The onsets share the error of HSE06's gap. In our tests on 19 crystals other than halides to which it gave over 6 eV, HSE06 missed the measured gap, mostly an edge of absorption, by 0.65 eV on average, and was usually too narrow.", "Coordinates of k are in the reciprocal axes of the conventional cell.", "The remaining notes are on the crystal's structure and ground state.", "The gap in r²SCAN is typically 20 to 30% too narrow, by our tests."], "structure": {"cell": {"a": 9.286, "c": 7.224}, "sites": [["Y", "3a", 0, 0, 0], ["Al", "9d", 0.4441, 0, 0], ["B", "3b", 0, 0, 0.5], ["B", "9e", 0.557, 0, 0.5], ["O", "9e", 0.1488, 0, 0.5], ["O", "9e", 0.4087, 0, 0.5], ["O", "18f", 0.0332, 0.816, 0.1881]], "relaxed_in": "r²SCAN", "starting_structure": "a calculated one from the Materials Project"}, "values": {"refractive_index_at_long_wavelengths": 1.71, "electronic_permittivity": 2.94, "refractive_index_at_589_nm": 1.73, "refractive_index_at_589_nm_by_polarisation": {"across c": 1.75, "along c": 1.69}, "birefringence_at_long_wavelengths": 0.059, "birefringence_at_589_nm": 0.061, "abbe_number": 79, "onset_of_direct_absorption_at_1_per_μm_eV": 7.42, "onset_above_band_gap_eV": 0.05, "onset_of_direct_absorption_at_10_per_μm_eV": 8.06, "direct_absorption_at_589_nm_per_μm": 0, "efficiency_of_an_ideal_solar_cell_0.5_μm_thick_by_direct_absorption_percent": 0.0}, "measured": ["Measured: refractive index 1.6869 (at 1064 nm, along c).", "Measured: refractive index 1.7553 (at 1064 nm, in the basal plane).", "Measured: size of the birefringence 0.0684 (at 1064 nm).", "Measured: size of the birefringence 0.068 (single crystal, at 1064 nm)."], "ground_state": {"method": "r²SCAN", "program": "dft", "energy_above_hull_meV_per_atom": 0, "magnetic_order": "none"}, "notes_on_the_results": {"notes": ["Every transition is moved up by 1.26 eV, which makes the least direct gap 7.42 eV, as in HSE06. The band gap in HSE06 is 7.37 eV, and without phonons nothing is absorbed between the two.", "The transition across r²SCAN's least direct gap, at a point near k = (0.25, 0, 0.54), is weak: its Kane energy 2|p|²/m is 0.04 eV, as a mean over polarisations (0.04 across c and 0.03 along c). The first transition at that point whose mean Kane energy is 1 eV or more lies 2.64 eV higher.", "Some polarisation reaches 1 per μm at 7.42 eV, and at 7.54 eV all of them do, a spread of 0.12 eV. By axis, it is first reached at 7.42 eV across c and 7.54 eV along c.", "Up to 14 eV, the mean ε₂, smoothed, has peaks of 1.6 at 8.9 eV, 4.0 at 10.6 eV and 3.7 at 11.4 eV."]}, "run_times": {"this_property": ["HSE06 single point with band energies (20 atoms, 28 k-points, bands at 4 k-points): 21 s on 16 vCPUs (AMD EPYC).", "r²SCAN single point with independent-particle optics, 2 runs (20 atoms, 100 k-points): 11 s (1 k-point for the optics, 40 empty bands) and 4.3 min (54 empty bands) on 4 vCPUs.", "Together these used 24 vCPU-minutes."]}}